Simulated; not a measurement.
{"defect": "a dangling bond on Si, backed by three O", "passivant": "P in place of the Si", "place": "2.6 Å into the amorphous SiO₂ from interface 1, Si(001) under SiO₂", "stack": "SiO₂ on Si(001) (model 2)", "series": ["one dangling bond's passivants (at H141, a dangling bond on Si, backed by three O) in a stack of SiO₂ on Si(001) (model 2), by the passivant", "P in place of the Si on the dangling bonds in a stack of SiO₂ on Si(001) (model 2)"], "model": "The clean cell has 257 atoms and is 12.2 × 12.2 Å in the plane. It repeats 18 Å of Si and 12 Å of amorphous SiO₂, with no vacuum. In the plane the Si has r²SCAN's lattice constant (a = 5.444 Å). The film is one small, fully bonded network of about 2.2 g/cm³, which stands in for the glass. The channel's atoms with one, two and three bonds to O number 5, 4 and 3 at interface 1, and 3, 4 and 5 at interface 2. The cell is one of 48 networks that were annealed by switching bonds under a model of springs, with six H atoms on chosen sorts of site. The learned potential PET-MAD relaxed the lowest, and r²SCAN chose among eight for a low energy, a clean gap, a small field in the channel and a usual density. The cell was aged until 47 anneals and pushes with PET-MAD proposed nothing that r²SCAN put 0.01 eV lower. r²SCAN then relaxed its atoms and its period. A real interface has many local structures, and this is only one.", "method": "Plane-wave PAW DFT in our DFT code, with waves that fade out about a cutoff of 510 eV and end at 561, the one k-point (¼, ¼, ¼) and 0.01 eV of Gaussian smearing. The meta-GGA r²SCAN and the screened hybrid HSE06 each relaxed all the atoms, at a fixed lattice. The learned potential PET-MAD, which knows no charge, relaxed 12 starts of the bare defect and 13 with the passivant, and proposed their forms. Rough neutral single points, and then the relaxed states' orbitals, suggested which charges could be stable with the Fermi level between about -1.6 and 2.7 eV on HSE06's scale below. No charge past ±4 was tried, nor past ±2 in a cell that differs from the clean one only by an O atom or an added H. r²SCAN relaxed the likeliest forms, and any that were built by rule, with the charge +1, 0 or −1 when bare and 0 or −2 with the passivant. HSE06 relaxed the lowest of them, and further starts. Each charge's lowest state was then solved again with a free spin and a search for lower electronic states. A charge counts only if it stays at the defect, and its periodic images are removed by this study's own solution of Komsa and Pasquarello's model for layered dielectrics. The single points are only of the charges that HSE06 holds. So small a cell can't show a shallow level. A layer's band edges are calculated apart, in the same functional on a k-mesh, and lined up by the potential at its inner atoms. They are the bulk material's, and lack a thin layer's confinement, though a monolayer's are those of the lone sheet. A crystal's have r²SCAN's shift from spin–orbit coupling, which nothing else has, and a glass's lie in the tails of its bands. No energy has vibrations or temperature.", "known_errors": "Against 10 measured activation energies of H₂'s reaction with dangling bonds and of the H's loss, with zero-point terms, HSE06 was 0.35 eV off on average (16% of their size). That missed our marks, but beat predicting no change between like cases. The others' mean misses were: HISS 0.36 eV (17%), r²SCAN 0.39 eV (18%). At the Si and Ge of a channel, its barriers counted from H₂ in the gas were on average 0.33 eV too low (21%), and its energies to free an H atom 0.48 eV too high (18%). Some of the measured barriers count from H₂ dissolved in the oxide, which could move that first error by 0.1 eV (6%) either way. Those are all in Si, SiGe, SiC or SiO₂, and no other material's, passivant's or step's energy was checked. r²SCAN's anharmonic X–H stretches were on average 2.6% from 12 measured ones, some of them on free surfaces. That failed our check, as it did no better between like cases than predicting no change. Against 10 measured levels of dangling bonds at Si and SiC under SiO₂, HSE06 was 0.58 eV off on average (28% of the gap). That failed our check, as it did no better between like cases than predicting no change. On Si its +1/0 levels were on average 0.31 eV too low (28%), and its 0/−1 levels 0.13 eV too high (12%). On SiC those of a C adatom over a second-layer C, which may not be the measured centre, were 2.01 eV too high (62%). Against 46 measured levels of main-group defects in bulk crystals, placed in the middle of such stacks' channels, HSE06 gave a value for 43, and was 0.13 eV off on average (7% of the gap). That missed our marks, but beat predicting no change between like cases. Against 24 measured levels of transition metals placed likewise, HSE06 was 0.18 eV off on average (13% of the gap). That passed our check. Against 9 measured levels in insulators, which are less surely assigned, HSE06 gave a value for 7, and was 0.54 eV off on average (8% of the insulator's calculated gap), mostly too low. That missed our marks, but beat predicting no change between like cases. Against 36 measured valence offsets at insulators, HSE06 was 0.73 eV off on average (36% of their size), mostly too low. That missed our marks, but beat predicting no change between like cases. HSE06's isotropic hyperfine couplings were a median of 22% from 9 measured ones. That missed our marks, but beat predicting no change between like cases. This stack's HSE06 barrier for holes from Si into amorphous SiO₂, as a mean over its interfaces, is 0.73 eV (16%) under the median of 4 laboratories' measurements. This stack's HSE06 barrier for electrons from the valence edge of Si into amorphous SiO₂, as a mean over its interfaces, is 0.51 eV (12%) under the median of 2 laboratories' measurements. A 4×4 k-mesh moved r²SCAN's formation energies of seven defects by up to 0.03 eV (about 1%) in a stack on Si that is 12 Å wide, and a Si vacancy's by 0.18 eV (about 5%) in one of 11 Å. The search for forms had one round unless the method says two, and it can miss a lower one, above all in a glass. After one round, a harder search put some charge over 0.1 eV lower in r²SCAN in 18 of 70 random defects, by 0.55 eV on average (19% of those formation energies) and up to 1.3. After two, a third round did so in 8 of 50 others, by 0.47 eV on average (23% of those formation energies) and up to 1.0. A state with fewer than two unpaired electrons had our DFT code's light search for lower electronic states, and its standard one lowered none of 180 such states. In 139 defects, VASP's r²SCAN levels on the same structures differed by 0.02 eV on average (0.8% of the first layer's HSE06 gap). In 73 cases drawn at random, a wider search from another seed found a passivated form over 0.1 eV lower in r²SCAN for 21, by up to 3.44 eV (74% of its binding energy). In 69 cases, VASP's r²SCAN binding energy on the same structures differed by 0.03 eV on average (0.5%).", "notes": ["Bare: The defect may have further levels in its own layer's wider gap, since a charge whose orbital lies in the bands of Si can't be kept on it here.", "Bare: In charge +1 it lies 1.5 Å into the amorphous SiO₂ from interface 1, Si(001) under SiO₂.", "Bare: At a level outside the gap of Si, one of the two charges would in time give its carrier to those bands. It stays at the defect here, since this thin cell's gap is wider or its own atoms hold it.", "With the passivant: Other charges were tried only in r²SCAN, which gave none that HSE06 took up. This cell can't show a shallow level.", "With the passivant: The defect may have further levels in its own layer's wider gap, since a charge whose orbital lies in the bands of Si can't be kept on it here."], "conventions": "Edges, levels and orbitals count from each functional's own valence edge of Si, where that layer comes nearest to the bare defect. A built-in field makes that edge vary with depth, which moves any energy that changes the charge. A binding energy is what it takes to remove the passivant, and a reaction energy is negative where passivation gives energy off. A solid element has its r²SCAN structure, a dense k-mesh, and no spin unless it's Cr, Mn, Fe, Co or Ni. An energy at an edge or at mid-gap has the Fermi level there in Si, and each defect in its lowest held charge. Atoms keep their numbers in the clean stack, added ones follow those, and z runs across the layers. Each near atom is at its periodic image nearest the defect, so a bond may cross the cell's edge. An IAO charge is an atom's charge in our DFT code's intrinsic atomic orbitals.", "band_edges_eV": {"HSE06": {"Si": {"valence": 0.0, "conduction": 1.13}, "amorphous SiO₂": {"valence": -3.77, "conduction": 3.71}}, "HISS": {"Si": {"valence": 0.0, "conduction": 1.41}, "amorphous SiO₂": {"valence": -4.26, "conduction": 4.29}}, "TASK": {"Si": {"valence": 0.0, "conduction": 1.0}, "amorphous SiO₂": {"valence": -3.51, "conduction": 4.99}}, "r²SCAN": {"Si": {"valence": 0.0, "conduction": 0.76}, "amorphous SiO₂": {"valence": -3.17, "conduction": 3.2}}, "G₀W₀ from HSE06, in the bulk crystal, on HSE06's scale, with no like correction to the defect's levels": {"known_error": "G₀W₀'s edges aren't shown to be better than the hybrids'. It has no vertex terms or vibrations, its gap of Si is 1.41 eV, or 26% over the 1.12 measured at room temperature, and a start from r²SCAN made seven crystals' gaps 6 to 15% narrower.", "Si": {"valence": -0.55, "conduction": 0.86}}}, "reaction_energy_at_mid-gap_eV": {"exchanging atoms with black P and Si": {"HSE06": 0.43, "HISS": 0.52, "r²SCAN": 0.66}}, "effect on the gap of Si": {"bare, it has a deep level in the gap; with the passivant, it is neutral across the gap": ["HSE06", "HISS"], "bare, it is neutral across the gap; with the passivant, it is neutral across the gap": ["r²SCAN"]}, "lowest_held_charges_as_the_Fermi_level_rises_through_that_gap": {"bare": {"HSE06": ["+1", "0"], "HISS": ["+1", "0"], "TASK": ["0"], "r²SCAN": ["0"]}, "passivated": {"HSE06": ["0"], "HISS": ["0"], "r²SCAN": ["0"]}}, "charge_transition_levels_eV": {"bare": {"+1/0": {"HSE06": 0.01, "HISS": 0.06, "TASK": -0.53, "r²SCAN": -0.35}, "0/−1": {"HSE06": 1.5, "HISS": 1.85, "TASK": 1.54, "r²SCAN": 1.25}}, "passivated": "No deep level was found."}, "agreement_of_the_functionals": {"all_give_the_reaction_with_the_elements_one_sign": true, "all_give_one_effect_on_the_gap": false}, "bare_at_mid-gap_in_HSE06": [{"charge": "0", "net_spin_moment_mu_B": 1, "atoms": [{"atom": "Si140", "bonds_angstrom": {"O244": 1.615, "O224": 1.62, "O200": 1.626}, "bond_angles_degrees": [106.1, 107.3, 110.7], "iao_charge": 1.39, "iao_charge_in_the_clean_stack": 1.57}], "largest_move_of_a_host_atom_angstrom": {"within 5 Å": 0.02, "beyond": 0.02}, "hirshfeld_spins": {"Si140": 0.69}, "hyperfine_couplings_MHz": [{"atom": "Si140", "isotope": "Si-29", "isotropic": -1140.9, "principal_values": [-1258.2, -1082.3, -1082.2]}, {"atom": "O200", "isotope": "O-17", "isotropic": -93.4, "principal_values": [-108.2, -86.6, -85.5]}, {"atom": "O244", "isotope": "O-17", "isotropic": -86.1, "principal_values": [-103.2, -78.1, -77.0]}, {"atom": "O224", "isotope": "O-17", "isotropic": -60.5, "principal_values": [-82.4, -50.0, -49.2]}], "localised_orbitals": [{"eV": -0.99, "spin": "up", "filling": 1.0, "share_on_the_near_atoms": 0.47, "largest_shares": {"Si140": 0.29, "O224": 0.04, "O244": 0.04}}], "included_correction_for_periodic_images_eV": 0.0}], "passivated_in_HSE06": [{"charge": "0", "net_spin_moment_mu_B": 0, "atoms": [{"atom": "P258", "bonds_angstrom": {"O244": 1.607, "O224": 1.615, "O200": 1.616}, "bond_angles_degrees": [98.5, 98.8, 101.7], "iao_charge": 1.31}], "new_bonds_angstrom": {"O200–P258": 1.62, "O224–P258": 1.62, "O244–P258": 1.61}, "largest_move_of_a_host_atom_angstrom": {"within 5 Å": 0.15, "beyond": 0.07}, "included_correction_for_periodic_images_eV": 0.0, "near_atoms_angstrom": {"P258": [0.0, 0.0, 0.0], "O244": [-0.91, -0.89, -0.98], "O224": [-0.17, 1.42, -0.74], "O200": [1.49, -0.36, -0.51], "Si161": [0.82, 2.69, -0.96], "Si157": [2.35, -0.96, -1.77], "Si146": [-2.04, -0.99, -2.16], "O189": [2.23, 2.38, -0.25], "H134": [-1.05, -3.4, -0.62], "O211": [1.79, -2.46, -1.97], "O209": [-2.1, 0.41, -2.94], "O210": [-1.52, 2.92, 1.56], "O197": [-3.57, -0.94, 1.08], "O247": [0.14, 3.96, -0.21], "O183": [1.03, 2.88, -2.55], "O204": [-0.77, 1.4, 3.67], "O220": [-3.5, -1.24, -1.5]}}], "charges_tried_and_not_held_with_the_passivant": {"r²SCAN": {"−2": "an electron lay in the stack's own empty states, wholly or in part"}}, "run_times": ["r²SCAN relaxation in our DFT code, 6 runs (256 to 257 atoms): 65 to 184 s each on 16 vCPUs (AMD EPYC).", "search of the defect's forms with the learned potential PET-MAD, 2 runs (256 atoms): 301 to 342 s each on 16 vCPUs (AMD EPYC).", "r²SCAN single point with a search for lower states in our DFT code, 4 runs (256 to 257 atoms): 112 to 200 s each on 16 vCPUs (AMD EPYC).", "r²SCAN rough single points on the proposed forms in our DFT code, 4 runs (256 atoms): 24 to 67 s each on 16 vCPUs (AMD EPYC).", "HSE06 relaxation in our DFT code (257 atoms): 22 s on one H200.", "HSE06 single point with a search for lower states in our DFT code, 4 runs (256 to 257 atoms): 33 to 44 s each on one H200.", "HSE06 relaxation in our DFT code, 4 runs (256 atoms): 235 to 444 s each on 16 vCPUs (AMD EPYC).", "HISS single point with a search for lower states in our DFT code, 4 runs (256 to 257 atoms): 46 to 61 s each on one H200.", "TASK single point with a search for lower states in our DFT code, 4 runs (256 to 257 atoms): 120 to 188 s each on 16 vCPUs (AMD EPYC).", "r²SCAN relaxation in our DFT code, 2 runs (256 atoms): 11 to 15 s each on one H100.", "r²SCAN single point with a search for lower states in our DFT code (256 atoms): 11 s on one H100.", "HSE06 relaxation in our DFT code (256 atoms): 16 s on one H100.", "HSE06 single point with a search for lower states in our DFT code (256 atoms): 35 s on one H100.", "HISS single point with a search for lower states in our DFT code (256 atoms): 50 s on one H100."]}